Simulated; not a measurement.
{"formula": "KPbHgCl5", "space_group": "C2/c", "property": "electric field gradients and quadrupole couplings", "method": {"name": "r²SCAN+rVV10", "program": "dft", "known_error": "These runs use's own PAW data, which differ from the ground state's."}, "notes": ["The gradients are for atoms at rest. Vzz is the tensor's principal value of largest size. A coupling is the size of eQVzz/h, for the isotope's tabulated quadrupole moment Q (Stone, IAEA, INDC(NDS)-0833, 2021). A site's number counts its element's sites in the structure's order.", "Spin–orbit coupling is left out, which can move the gradients at and beside Pb and Hg. In our tests it moved some heavy elements' by next to nothing, and Bi's in Bi₂Se₃ by over half.", "We haven't compared a gradient at Pb and Hg with measurement, so the known error doesn't cover it.", "The remaining notes are on the crystal's structure and ground state.", "Without spin–orbit coupling, the gap in r²SCAN+rVV10 of a halide of Tl or Pb is typically about 10% too narrow.", "With spin–orbit coupling a gap in r²SCAN+rVV10 is usually too narrow, so it needn't be nearer the real one than the gap without."], "caution": "Some of these results are doubtful; see the notes after them.", "values": {"sites": {"K": {"Vzz_1e21_V_per_m2": 1.87, "asymmetry": 0.09, "isotope": "39K", "quadrupole_coupling_size_MHz": 2.72, "highest_NQR_line_MHz": 1.36}, "Pb": {"Vzz_1e21_V_per_m2": -18.1, "asymmetry": 0.13}, "Hg": {"Vzz_1e21_V_per_m2": -9.51, "asymmetry": 1.0, "isotope": "201Hg", "quadrupole_coupling_size_MHz": 89.0, "highest_NQR_line_MHz": 51.4}, "Cl1": {"Vzz_1e21_V_per_m2": 5.71, "asymmetry": 0.93, "isotope": "35Cl", "quadrupole_coupling_size_MHz": 11.3, "highest_NQR_line_MHz": 6.41}, "Cl2": {"Vzz_1e21_V_per_m2": 13.1, "asymmetry": 0.35, "isotope": "35Cl", "quadrupole_coupling_size_MHz": 26.0, "highest_NQR_line_MHz": 13.2}, "Cl3": {"Vzz_1e21_V_per_m2": 12.1, "asymmetry": 0.29, "isotope": "35Cl", "quadrupole_coupling_size_MHz": 23.8, "highest_NQR_line_MHz": 12.1}}}, "structure": {"cell": {"a": 8.991, "b": 12.312, "c": 9.911, "beta": 112.49}, "sites": [["K", "4e", 0, 0.3533, 0.25], ["Pb", "4a", 0, 0, 0], ["Hg", "4e", 0, 0.6812, 0.25], ["Cl", "4e", 0, 0.1046, 0.25], ["Cl", "8f", 0.1359, 0.2101, 0.6184], ["Cl", "8f", 0.17, 0.4418, 0.9568]], "relaxed_in": "r²SCAN+rVV10", "starting_structure": "a calculated one from the Alexandria database"}, "ground_state": {"method": "r²SCAN+rVV10", "program": "dft", "energy_above_hull_meV_per_atom": 80, "magnetic_order": "none"}, "notes_on_the_results": {"notes": ["Where the asymmetry is near 1, Vzz's sign and axis say little."]}, "run_times": {"this_property": ["r²SCAN+rVV10 single point with electric field gradients (16 atoms, 84 k-points): 35 s on 4 vCPUs (Intel Xeon)."]}}